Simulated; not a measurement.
{"formula": "Ag4Sb", "space_group": "I4/m", "property": "electric field gradients and quadrupole couplings", "method": {"name": "r²SCAN", "program": "dft", "known_error": "In our tests on 74 crystals, 83 quadrupole couplings of various elements lay typically 10% from the measured ones, and within 25% four times in five, though small ones can be far off."}, "notes": ["The gradients are for atoms at rest. Vzz is the tensor's principal value of largest size. A coupling is the size of eQVzz/h, for the isotope's tabulated quadrupole moment Q (Stone, IAEA, INDC(NDS)-0833, 2021).", "Spin–orbit coupling is left out, which can move the gradients at and beside Sb. In our tests it moved some heavy elements' by next to nothing, and Bi's in Bi₂Se₃ by over half."], "caution": "Some of these results are doubtful; see the notes after them.", "values": {"sites": {"Ag": {"Vzz_1e21_V_per_m2": 1.11, "asymmetry": 0.42}, "Sb": {"Vzz_1e21_V_per_m2": -3.59, "asymmetry": 0.0, "Vzz_axis": "along c", "isotope": "121Sb", "quadrupole_coupling_size_MHz": 47.1, "highest_NQR_line_MHz": 14.1}}}, "structure": {"cell": {"a": 6.682, "c": 4.254}, "sites": [["Ag", "8h", 0.1926, 0.3997, 0], ["Sb", "2a", 0, 0, 0]], "relaxed_in": "r²SCAN", "starting_structure": "a calculated one from the Alexandria database"}, "ground_state": {"method": "r²SCAN", "program": "dft", "energy_above_hull_meV_per_atom": 54, "magnetic_order": "none"}, "notes_on_the_results": {"notes": ["By Löwdin's projections, Sb's p orbital along the axis of Vzz holds 1.32 electrons, and the two across it 1.30 each on average. These counts move charge from anions to cations, so they compare only between sites with like neighbours, and to about 0.03 electron. In our tests an imbalance of under 0.2 electron followed the gradient poorly.", "At Ag, a coarser mesh of k-points may change the gradient by up to a quarter, or by 0.04 × 10²¹ V/m² where it is small."]}, "run_times": {"this_property": ["r²SCAN single point with electric field gradients (5 atoms, 4,320 k-points): 13 s on 16 vCPUs (AMD EPYC).", "r²SCAN single point with electric field gradients (5 atoms, 2,048 k-points): 25 s on 4 vCPUs (AMD EPYC).", "r²SCAN single point (5 atoms, 1,215 k-points): 22 s on 4 vCPUs (AMD EPYC).", "Together these used 6.6 vCPU-minutes."]}}